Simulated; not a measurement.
{"formula": "W3Mo", "space_group": "Fm-3m", "property": "electron–phonon coupling and superconductivity", "method": {"name": "Harmonic phonons and their coupling to the electrons by linear response in r²SCAN, without spin–orbit coupling, and then the isotropic Eliashberg equations, with an assumed μ* of 0.13, the conventional value (arXiv:cond-mat/9604124), which we take at the phonons' root mean square energy", "program": "dft", "known_error": "In our tests on 39 superconductors it gave 0.3 to 5.5 times the measured transition temperature, and typically 1.3 times, on 20 its λ was typically 1.5 times the value inferred from experiment, and a few metals that hardly superconduct, or don't, got transitions of up to 12 K."}, "notes": ["The mesh of phonons stands for a supercell 13 Å wide. The electrons' smearing of 0.4 eV, with which the phonons were calculated, can hide a weak charge-density wave. For the sums over the Fermi surface, the phonons and their coupling were interpolated onto a much denser mesh.", "Spin–orbit coupling is left out, which may matter with W.", "A transition temperature of zero means that none was found down to 0.1 K."], "caution": "Some of these results are doubtful; see the notes after them.", "values": {"electron_phonon_coupling_lambda": 0.29, "lambda_by_the_element_that_moves": {"W": 0.22, "Mo": 0.07}, "three_lowest_branches_share_of_lambda_percent": 25, "most_strongly_coupled_share_of_the_zone_that_gives_half_of_lambda_percent": 38, "superconducting_temperature_K": 0.0, "superconducting_temperature_at_other_mu_star_K": {"0.10": 0, "0.16": 0}, "superconducting_temperature_anisotropic_K": 0.0, "sommerfeld_coefficient_with_phonon_enhancement_mJ_per_K2_per_mol_of_formula_units": 4.9, "states_of_both_spins_at_fermi_level_per_eV_per_atom": 0.41, "plasma_energy_eV": 7.3, "root_mean_square_fermi_speed_1e6_m_per_s": 0.89, "coupling_weighted_logarithmic_mean_phonon_energy_meV": 20, "coupling_weighted_root_mean_square_phonon_energy_meV": 22, "lambda_times_mean_square_phonon_energy_meV2": 140, "phonon_energy_below_which_half_of_lambda_lies_meV": 21, "highest_phonon_energy_meV": 31}, "structure": {"cell": {"a": 6.329}, "sites": [["W", "4a", 0, 0, 0], ["W", "8c", 0.25, 0.25, 0.25], ["Mo", "4b", 0.5, 0.5, 0.5]], "relaxed_in": "r²SCAN", "starting_structure": "a calculated one from the Open Quantum Materials Database"}, "ground_state": {"method": "r²SCAN", "program": "dft", "energy_above_hull_meV_per_atom": 2, "magnetic_order": "none"}, "notes_on_the_results": {"notes": ["The density of states is averaged over much less than 0.1 eV, and a mean over that range differs from it.", "With an eighth of the points on the mesh for the Fermi surface, λ comes out 10% lower. That is usually mostly the coarser mesh's own error, and no error bar. The full mesh's density of states is within 3% of the converged one. The phonons' own mesh wasn't refined. The phonons were calculated directly at none of the wavevectors that would double the primitive cell, so an instability there could be missed."]}, "run_times": {"this_property": ["r²SCAN single point (4 atoms, 5×5×5 k-mesh): 3 s on 4 vCPUs (AMD EPYC).", "r²SCAN relaxation, 2 runs (4 atoms, 4 steps): 7 s (9×9×9 k-mesh) and 10 s (15×15×15 k-mesh) on 4 vCPUs (AMD EPYC).", "r²SCAN DFPT electron–phonon coupling with its ground state, Boltzmann resistivity and Eliashberg equations (4 atoms, 9×9×9 k-mesh, 3×3×3 q-mesh, 22×22×22 fine k- and q-mesh): 12 min on 16 vCPUs (AMD EPYC).", "Together these used 3.1 vCPU-hours."]}}